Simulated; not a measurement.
{"formula": "Y2Zn5Ga", "space_group": "Cmcm", "property": "plasma frequency and Fermi velocity", "method": {"name": "r²SCAN", "program": "The DFT code and BoltzTraP2 26.3.1", "known_error": "In our tests on 28 metals, its plasma frequencies missed the measured ones by 13% in the median and were mostly too high, most of all in the magnets Fe and FeSn, at 1.7 and 2.6 times the measured."}, "notes": ["BoltzTraP2 interpolated the bands from 855 irreducible k-points. The sums over the Fermi surface are at 300 K, without spin–orbit coupling. The plasma frequency is Drude's, unscreened. All electrons are taken to have one mean free path λ, which isn't calculated. Correlations that make electrons heavier are left out."], "structure": {"cell": {"a": 4.281, "b": 15.768, "c": 8.767}, "sites": [["Y", "4a", 0, 0, 0], ["Y", "4c", 0, 0.1998, 0.25], ["Zn", "4c", 0, 0.399, 0.25], ["Zn", "8f", 0, 0.1875, 0.6074], ["Zn", "8f", 0, 0.351, 0.5215], ["Ga", "4c", 0, 0.5545, 0.25]], "relaxed_in": "r²SCAN", "starting_structure": "a calculated one from the Alexandria database"}, "values": {"plasma_frequency_eV": 3.24, "rms_fermi_velocity_1e5_m_per_s": 4.05, "resistivity_times_mean_free_path_1e-16_ohm_m2": 20.8, "lowest_plasma_frequency_eV": 2.55, "highest_plasma_frequency_eV": 3.78, "resistivity_times_mean_free_path_along_best_axis_1e-16_ohm_m2": 15.5, "resistivity_times_mean_free_path_along_worst_axis_1e-16_ohm_m2": 31.9}, "ground_state": {"method": "r²SCAN", "program": "dft", "energy_above_hull_meV_per_atom": 9, "magnetic_order": "none"}, "notes_on_the_results": {"notes": ["The plasma frequency is 3.78 eV along a, 3.28 along c and 2.55 along b, with a root mean square of 3.24. On their own k-mesh, these sums have 0.45 states per eV and atom at the Fermi level.", "The resistivity times λ is 15.5 × 10⁻¹⁶ Ω m² along a, 20.7 along c and 31.9 along b, with a harmonic mean of 20.8."]}, "run_times": {"this_property": ["r²SCAN single point with band energies, 7 runs (16 atoms, 160 k-points): from 16 s (bands at 64 k-points) to 58 s (bands at 855 k-points) on 16 vCPUs (AMD EPYC), summing to 3.7 min.", "BoltzTraP2, band interpolation and Boltzmann transport, 4 runs (16 atoms, 9 bands): from 3 s (64 irreducible k-points) to 7 s (855 irreducible k-points) on 4 vCPUs (AMD EPYC), summing to 18 s.", "Together these used 60 vCPU-minutes."]}}